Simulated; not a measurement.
{"formula": "K3Ca2WO6", "space_group": "C2/m", "property": "Bader charges", "method": {"name": "r²SCAN+U (U = 3 eV on W), with Bader's analysis of the density", "program": "our DFT code", "known_error": "In our tests on over 100 crystals, our DFT code's and VASP's mean charges of an element differed by 0.01 e in the median, and by about 0.3 e at most, in perchlorates, where our DFT code's match a calculation with all the electrons."}, "notes": ["A Bader charge is not an oxidation state: in a salt it's usually smaller, and in an alloy it also counts how the atoms share the space.", "Our own script averages the atoms' charges, and gives any maximum of the density on a bond between two like atoms of a non-metal or metalloid to those atoms.", "The values leave out spin–orbit coupling.", "The remaining notes are on the crystal's structure and ground state.", "The gap in r²SCAN+U may be too narrow, but a U on Mo or W can also open a gap in a crystal that is really a metal.", "The magnetic orders were compared without spin–orbit coupling, which is strong on W, and can change which is lowest.", "r²SCAN+U can choose the wrong magnetic order, or give one to a crystal that really has none.", "A U can give moments to a compound with one d electron that really has none, as it does the metal SrVO₃, and VO₂, whose ions really pair."], "caution": "The crystal's structure or ground state is in some doubt; see the notes after the results.", "structure": {"cell": {"a": 5.798, "b": 10.139, "c": 6.373, "beta": 107.84}, "sites": [["K", "2a", 0, 0, 0], ["K", "4g", 0, 0.3296, 0], ["Ca", "4h", 0, 0.1699, 0.5], ["W", "2d", 0, 0.5, 0.5], ["O", "4i", 0.2809, 0, 0.6781], ["O", "8j", 0.2109, 0.3525, 0.6865]], "relaxed_in": "r²SCAN+U (U = 3 eV on W)", "starting_structure": "a calculated one from the Alexandria database"}, "values": {"mean_charges_e": {"K": 0.81, "Ca": 1.55, "W": 2.79, "O": -1.39}, "mean_basin_volumes_Å3": {"K": 17.9, "Ca": 11.8, "W": 10.2, "O": 15.1}}, "ground_state": {"method": "r²SCAN+U", "program": "our DFT code", "energy_above_hull_meV_per_atom": 51, "magnetic_order": "antiferromagnetic"}, "notes_on_the_results": {"notes": ["The remaining notes are on the crystal's structure and ground state.", "The lowest calculated mixture of competing phases rests on the fitted energy of W, with which that metal's compounds are usually off by 0.1 eV for each of its atoms, and seldom by over 0.3. Alloys and other metal-rich compounds of W are left out in r²SCAN+U, and one of them might lower the mixture."]}, "run_times": {"this_property": ["Our DFT code, r²SCAN+U single point with Bader charges (24 atoms, 120 k-points, spin-polarised): 61 s on 16 vCPUs (Intel Xeon)."]}}